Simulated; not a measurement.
{"series": "Ions by the loss of X from As(iPr)X2, in the gas", "what_changes": "the ligand X", "about": "These values are gathered from the members' own records, and the series may have further members that aren't given here. A pair of members is compared in the methods that have both. The methods disagree on it if two put it in opposite orders, each by more than any stated margin, and it's otherwise too close to tell if one is within that margin. Signs are counted likewise. A percentage is null where the mean size is within the margin. Agreement between methods doesn't show that they're right.", "quantities": [{"quantity": "the threshold at 0 K of dissociative attachment, with the electron on what is lost, in eV", "methods_and_checks": ["A threshold is the least energy that an electron has to bring for the parts at rest, with no barrier or resonance calculated, and a negative one means that the step gives out energy. Single points in PySCF, in a triple-zeta basis with diffuse functions (quadruple zeta for CCSD(T)), on ωB97X-D3(BJ) structures, with a shared spin–orbit shift and, unless the value is vertical, zero-point energy. A member may never have been made. Each ion has the lowest form that any start reached. Other isomers weren't searched for, and may lie lower. Thresholds of attachment aren't checked against measurements."], "members": [{"member": "e⁻ + AsH2(iPr) → AsH(iPr) + H⁻ (X = H)", "ωB97M-V": 2.31, "PBE0-D3(BJ)": 2.41, "r²SCAN-D4": 2.34, "B2GP-PLYP-D3(BJ)": 2.49, "CCSD(T)": 2.37}, {"member": "e⁻ + AsMe2(iPr) → AsMe(iPr) + CH3⁻ (X = Me)", "ωB97M-V": 2.73, "PBE0-D3(BJ)": 2.79, "r²SCAN-D4": 2.68, "B2GP-PLYP-D3(BJ)": 2.76, "CCSD(T)": 2.73}, {"member": "e⁻ + As(iPr)Cl2 → As(iPr)Cl + Cl⁻ (X = Cl)", "ωB97M-V": -0.25, "PBE0-D3(BJ)": -0.18, "r²SCAN-D4": -0.23, "B2GP-PLYP-D3(BJ)": -0.22, "CCSD(T)": -0.21}], "agreement": {"margin": 0.05, "all methods": {"on_each_member's_sign": {"agree": 3, "disagree": 0}, "on_each_pair's_order": {"agree": 3, "disagree": 0}}, "PBE0-D3(BJ) against ωB97M-V": {"on_each_member's_sign": {"agree": 3, "disagree": 0}, "on_each_pair's_order": {"agree": 3, "disagree": 0}, "mean_difference": 0.0767, "mean_absolute_difference_as_percent_of_the_mean_size": 4.3, "mean_absolute_difference_in_changes_between_members_as_percent_of_their_mean_size": 1.3}, "r²SCAN-D4 against ωB97M-V": {"on_each_member's_sign": {"agree": 3, "disagree": 0}, "on_each_pair's_order": {"agree": 3, "disagree": 0}, "mean_difference": 0.0, "mean_absolute_difference_as_percent_of_the_mean_size": 1.9, "mean_absolute_difference_in_changes_between_members_as_percent_of_their_mean_size": 2.7}, "B2GP-PLYP-D3(BJ) against ωB97M-V": {"on_each_member's_sign": {"agree": 3, "disagree": 0}, "on_each_pair's_order": {"agree": 3, "disagree": 0}, "mean_difference": 0.08, "mean_absolute_difference_as_percent_of_the_mean_size": 4.5, "mean_absolute_difference_in_changes_between_members_as_percent_of_their_mean_size": 5.0}, "CCSD(T) against ωB97M-V": {"on_each_member's_sign": {"agree": 3, "disagree": 0}, "on_each_pair's_order": {"agree": 3, "disagree": 0}, "mean_difference": 0.0333, "mean_absolute_difference_as_percent_of_the_mean_size": 1.9, "mean_absolute_difference_in_changes_between_members_as_percent_of_their_mean_size": 2.0}}}, {"quantity": "the threshold at 0 K of dissociative ionisation, in eV", "methods_and_checks": ["A threshold is the least energy that an electron has to bring for the parts at rest, with no barrier or resonance calculated, and a negative one means that the step gives out energy. Single points in PySCF, in a triple-zeta basis with diffuse functions (quadruple zeta for CCSD(T)), on ωB97X-D3(BJ) structures, with a shared spin–orbit shift and, unless the value is vertical, zero-point energy. A member may never have been made. Each ion has the lowest form that any start reached. Other isomers weren't searched for, and may lie lower. The check that follows covers only the members that are marked as within it. On 16 measured thresholds of dissociative ionisation (of halomethanes, three hydrides and three carbonyls), ωB97M-V is off by a mean of 0.25 eV (2.1%), which passes the limit of 3% that was set beforehand, as do its trends."], "members": [{"member": "e⁻ + AsH2(iPr) → AsH(iPr)⁺ (rearranged) + H + 2 e⁻ (X = H)", "note": "AsH(iPr)⁺ has 1 new As–C contact at a bonding distance (2.23 Å). So this value isn't comparable with an intact ion's.", "ωB97M-V": 10.8, "PBE0-D3(BJ)": 10.72, "r²SCAN-D4": 10.82, "B2GP-PLYP-D3(BJ)": 10.79, "CCSD(T)": 10.93}, {"member": "e⁻ + AsMe2(iPr) → AsMe(iPr)⁺ + CH3 + 2 e⁻ (X = Me)", "ωB97M-V": 10.1, "PBE0-D3(BJ)": 10.04, "r²SCAN-D4": 9.94, "B2GP-PLYP-D3(BJ)": 10.09, "CCSD(T)": 10.22}, {"member": "e⁻ + As(iPr)Cl2 → As(iPr)Cl⁺ + Cl + 2 e⁻ (X = Cl)", "ωB97M-V": 11.22, "PBE0-D3(BJ)": 11.21, "r²SCAN-D4": 11.25, "B2GP-PLYP-D3(BJ)": 11.21, "CCSD(T)": 11.28}], "agreement": {"margin": 0.05, "all methods": {"on_each_member's_sign": {"agree": 3, "disagree": 0}, "on_each_pair's_order": {"agree": 3, "disagree": 0}}, "PBE0-D3(BJ) against ωB97M-V": {"on_each_member's_sign": {"agree": 3, "disagree": 0}, "on_each_pair's_order": {"agree": 3, "disagree": 0}, "mean_difference": -0.05, "mean_absolute_difference_as_percent_of_the_mean_size": 0.5, "mean_absolute_difference_in_changes_between_members_as_percent_of_their_mean_size": 6.3}, "r²SCAN-D4 against ωB97M-V": {"on_each_member's_sign": {"agree": 3, "disagree": 0}, "on_each_pair's_order": {"agree": 3, "disagree": 0}, "mean_difference": -0.0367, "mean_absolute_difference_as_percent_of_the_mean_size": 0.7, "mean_absolute_difference_in_changes_between_members_as_percent_of_their_mean_size": 17.0}, "B2GP-PLYP-D3(BJ) against ωB97M-V": {"on_each_member's_sign": {"agree": 3, "disagree": 0}, "on_each_pair's_order": {"agree": 3, "disagree": 0}, "mean_difference": -0.01, "mean_absolute_difference_as_percent_of_the_mean_size": 0.1, "mean_absolute_difference_in_changes_between_members_as_percent_of_their_mean_size": 0.0}, "CCSD(T) against ωB97M-V": {"on_each_member's_sign": {"agree": 3, "disagree": 0}, "on_each_pair's_order": {"agree": 3, "disagree": 0}, "mean_difference": 0.103, "mean_absolute_difference_as_percent_of_the_mean_size": 1.0, "mean_absolute_difference_in_changes_between_members_as_percent_of_their_mean_size": 6.3}}}, {"quantity": "the threshold at 0 K of dissociative attachment, with the electron on what remains, in eV", "methods_and_checks": ["A threshold is the least energy that an electron has to bring for the parts at rest, with no barrier or resonance calculated, and a negative one means that the step gives out energy. Single points in PySCF, in a triple-zeta basis with diffuse functions (quadruple zeta for CCSD(T)), on ωB97X-D3(BJ) structures, with a shared spin–orbit shift and, unless the value is vertical, zero-point energy. A member may never have been made. Each ion has the lowest form that any start reached. Other isomers weren't searched for, and may lie lower. Thresholds of attachment aren't checked against measurements."], "members": [{"member": "e⁻ + AsH2(iPr) → AsH(iPr)⁻ + H (X = H)", "ωB97M-V": 2.04, "PBE0-D3(BJ)": 2.03, "r²SCAN-D4": 2.04, "B2GP-PLYP-D3(BJ)": 2.02, "CCSD(T)": 2.01}, {"member": "e⁻ + AsMe2(iPr) → AsMe(iPr)⁻ + CH3 (X = Me)", "ωB97M-V": 1.99, "PBE0-D3(BJ)": 2.0, "r²SCAN-D4": 1.81, "B2GP-PLYP-D3(BJ)": 1.95, "CCSD(T)": 1.92}, {"member": "e⁻ + As(iPr)Cl2 → As(iPr)Cl⁻ + Cl (X = Cl)", "ωB97M-V": 2.0, "PBE0-D3(BJ)": 2.11, "r²SCAN-D4": 2.11, "B2GP-PLYP-D3(BJ)": 2.01, "CCSD(T)": 1.93}], "agreement": {"margin": 0.05, "all methods": {"on_each_member's_sign": {"agree": 3, "disagree": 0}, "on_each_pair's_order": {"agree": 0, "disagree": 1, "too_close_to_tell": 2}}, "PBE0-D3(BJ) against ωB97M-V": {"on_each_member's_sign": {"agree": 3, "disagree": 0}, "on_each_pair's_order": {"agree": 0, "disagree": 0, "too_close_to_tell": 3}, "mean_difference": 0.0367, "mean_absolute_difference_as_percent_of_the_mean_size": 2.2, "mean_absolute_difference_in_changes_between_members_as_percent_of_their_mean_size": null}, "r²SCAN-D4 against ωB97M-V": {"on_each_member's_sign": {"agree": 3, "disagree": 0}, "on_each_pair's_order": {"agree": 0, "disagree": 0, "too_close_to_tell": 3}, "mean_difference": -0.0233, "mean_absolute_difference_as_percent_of_the_mean_size": 4.8, "mean_absolute_difference_in_changes_between_members_as_percent_of_their_mean_size": null}, "B2GP-PLYP-D3(BJ) against ωB97M-V": {"on_each_member's_sign": {"agree": 3, "disagree": 0}, "on_each_pair's_order": {"agree": 0, "disagree": 0, "too_close_to_tell": 3}, "mean_difference": -0.0167, "mean_absolute_difference_as_percent_of_the_mean_size": 1.2, "mean_absolute_difference_in_changes_between_members_as_percent_of_their_mean_size": null}, "CCSD(T) against ωB97M-V": {"on_each_member's_sign": {"agree": 3, "disagree": 0}, "on_each_pair's_order": {"agree": 0, "disagree": 0, "too_close_to_tell": 3}, "mean_difference": -0.0567, "mean_absolute_difference_as_percent_of_the_mean_size": 2.8, "mean_absolute_difference_in_changes_between_members_as_percent_of_their_mean_size": null}}}]}